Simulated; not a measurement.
{"formula": "Fe15GaAl4", "space_group": "P4/mmm", "property": "magnetic moments under pressure", "method": {"name": "r²SCAN, from cells of slightly less and more volume with the shape and atoms relaxed, at 0 K", "program": "dft", "known_error": "In our tests of r²SCAN on three strongly magnetic metals, the net moment's fall with pressure was within 12% of the measured one in two of them, but three times too small in YFe₂, and in 29 crystals whose d ln m/d ln V was 1 or more, another meta-GGA found no magnetic order in half, and typically differed by a factor of two in the rest."}, "notes": ["The remaining notes are on the crystal's structure and ground state.", "r²SCAN puts the magnetic metals Cr, Fe and Co too low in energy beside many of their compounds, so one that has been made can seem unstable, most of all where that element is among its competing phases.", "r²SCAN can give a metal moments that are too large, or that the real one lacks, and can choose the wrong order."], "caution": "Some of these results are doubtful; see the notes after them.", "values": {"log_moment_slope_with_log_volume": null, "hydrostatic_bulk_modulus_GPa": null}, "structure": {"cell": {"a": 3.661, "c": 18.03}, "sites": [["Fe", "1a", 0, 0, 0], ["Fe", "2e", 0, 0.5, 0.5], ["Fe", "2g", 0, 0, 0.1999], ["Fe", "2g", 0, 0, 0.4], ["Fe", "4i", 0, 0.5, 0.1001], ["Fe", "4i", 0, 0.5, 0.3], ["Ga", "1c", 0.5, 0.5, 0], ["Al", "2h", 0.5, 0.5, 0.2002], ["Al", "2h", 0.5, 0.5, 0.4]], "relaxed_in": "r²SCAN", "starting_structure": "a calculated one from the Alexandria database"}, "ground_state": {"method": "r²SCAN", "program": "dft", "energy_above_hull_meV_per_atom": 10, "magnetic_order": "ferromagnetic"}, "notes_on_the_results": {"notes": ["Under pressure the cell's shape doesn't follow smoothly, so the numbers that follow may be far off, and don't count as results. With 2% less and more volume (steps of 0.02 in ln V), and the shape and atoms relaxed, in the same magnetic order, the pressure changes by +3.62 and −3.24 GPa, which is a bulk modulus of 172 GPa. Each 1% of volume changes a by 0.43% and c by 0.15%. The integral of the spin density's size, which is 2.09 μB per atom, changes by −1.11% when squeezed and by +1.18% when stretched, so d ln m/d ln V is 0.57. The net moment changes by −0.205 and +0.252 μB per formula unit."]}, "run_times": {"this_property": ["r²SCAN relaxation in a fixed cell, 7 runs (20 atoms, 392 k-points, spin-polarised): from 37 s (1 step) to 60 s (3 steps) on 16 vCPUs (AMD EPYC), summing to 5.9 min."]}}